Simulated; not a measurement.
{"formula": "YCoAl4", "space_group": "Pmma", "property": "orbital make-up of the electronic states", "method": {"name": "r²SCAN, with Löwdin's projections of the states", "program": "our DFT code", "known_error": "In our tests on 61 crystals, our DFT code and VASP agreed within 0.05 eV on a centre and 1 point on a share nine times in ten, but another choice of orbitals often changes a share by 10 to 60% of itself, and typically moves a centre by 0.1 eV, or by 0.3 for an early metal's d and 0.7 for a metal's p."}, "notes": ["Our DFT code projects the states on free atoms' orbitals, made orthogonal by Löwdin's method, and our own script averages over energy, so counts and shares are approximate.", "A shell's centre is the mean energy of the middle 80% of its filled states, over all its element's atoms, and its marks are the means around their 10% and 90% points. Its count includes its share of the bonds, so a formally empty shell has one too.", "Energies are from the Fermi level, and states are counted down to −12 eV, or −17 for Y 4d and Al 3p. A shell may have gaps between its marks, so its centre is a mean and needn't be a level. Weight in a distant band can pull a mark far out, and the centre too.", "Densities of states are of both spins, and are converged to about 5%, except beside narrow peaks and in dips. Those at the Fermi level are averaged over about 0.1 eV, so beside a steep edge they take in its tail.", "The rest of the states lies in shells that aren't named, such as most elements' outer s, or in no orbital, as between the atoms. Most metals' empty p shells aren't projected on, so their neighbours' counts and shares take in part of that weight.", "The d shell of Y is wide enough to take in part of the neighbours' states, so its weight in the filled states and at the Fermi level can be too high.", "The remaining notes are on the crystal's structure and ground state.", "r²SCAN puts the magnetic metals Cr, Fe and Co too low in energy beside many of their compounds, so one that has been made can seem unstable, most of all where that element is among its competing phases."], "caution": "The crystal's structure or ground state is in some doubt; see the notes after the results.", "values": {"filled_shells": {"Y 4d": {"electrons_per_atom": 2.3, "centre_eV": -2.77, "lower_mark_eV": -6.1, "upper_mark_eV": -0.8}, "Co 3d": {"electrons_per_atom": 8.1, "centre_eV": -2.28, "lower_mark_eV": -3.7, "upper_mark_eV": -1.2}, "Al 3p": {"electrons_per_atom": 2.2, "centre_eV": -3.92, "lower_mark_eV": -8.0, "upper_mark_eV": -1.2}}, "states_at_the_fermi_level_per_eV_per_atom": 0.29, "mean_states_per_eV_per_atom_in_ranges_from_the_fermi_level": {"−1.5 to 0 eV": 0.39, "−0.3 to 0 eV": 0.14, "0 to 0.3 eV": 0.52, "0 to 1.5 eV": 0.52}, "shares_at_the_fermi_level_percent": {"Y 4d": 32, "Co 3d": 31, "Al 3p": 25, "the rest": 12}, "states_at_the_fermi_level_per_eV_per_atom_of_its_element": {"Y 4d": 0.56, "Co 3d": 0.53, "Al 3p": 0.11}}, "structure": {"cell": {"a": 7.596, "b": 3.971, "c": 6.699}, "sites": [["Y", "2e", 0.25, 0, 0.3852], ["Co", "2e", 0.25, 0, 0.8118], ["Al", "2a", 0, 0, 0], ["Al", "2f", 0.25, 0.5, 0.043], ["Al", "4j", 0.0694, 0.5, 0.6957]], "relaxed_in": "r²SCAN", "starting_structure": "a calculated one from the Alexandria database"}, "ground_state": {"method": "r²SCAN", "program": "our DFT code", "energy_above_hull_meV_per_atom": 5, "magnetic_order": "none"}, "notes_on_the_results": {"notes": ["Within 1.5 eV of the Fermi level the density of states, per eV and atom and averaged over about 0.1 eV, is highest (0.87) at the lower end of that range. Within 1.5 eV of the Fermi level it is lowest (0.11) at −0.25 eV.", "The remaining notes are on the crystal's structure and ground state.", "Learned potentials relaxed some other structures of this formula and put them higher, and DFT didn't calculate them, so one may still be lower."]}, "run_times": {"this_property": ["Our DFT code, r²SCAN single point with density of states (12 atoms, 270 k-points, 1,530-point k-mesh for the density of states): 23 s on 16 vCPUs (AMD EPYC)."]}}